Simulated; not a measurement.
{"formula": "Ti2Fe", "space_group": "Cmcm", "property": "electric field gradients and quadrupole couplings", "method": {"name": "r²SCAN", "program": "dft", "known_error": "In our tests on 74 crystals, none a known magnet or with a U, 83 quadrupole couplings lay typically 10% from the measured ones, but small ones can be far off, and in four salts with nearly degenerate d orbitals Fe's Mössbauer splittings were mostly 1.6 to 3 times too large."}, "notes": ["The gradients are for atoms at rest. Vzz is the tensor's principal value of largest size. A coupling is the size of eQVzz/h, for the isotope's tabulated quadrupole moment Q (Stone, IAEA, INDC(NDS)-0833, 2021). A site's number counts its element's sites in the structure's order.", "The gradients are those of the magnetic state, whose order, uneven filling of the orbitals or slight distortion can give a site a gradient or an asymmetry that the structure's symmetry forbids. Where it makes a site's atoms differ, the largest is given. An NQR line leaves out the hyperfine field of that order, which would split it.", "The remaining notes are on the crystal's structure and ground state.", "r²SCAN puts the magnetic metals Cr, Fe and Co too low in energy beside many of their compounds, so one that has been made can seem unstable, most of all where that element is among its competing phases.", "r²SCAN can give a metal moments that are too large, or that the real one lacks, and can choose the wrong order."], "caution": "Some of these results are doubtful; see the notes after them.", "structure": {"cell": {"a": 3.053, "b": 13.014, "c": 4.347}, "sites": [["Ti", "4c", 0, 0.0771, 0.25], ["Ti", "4c", 0, 0.7716, 0.25], ["Fe", "4c", 0, 0.4217, 0.25]], "relaxed_in": "r²SCAN", "starting_structure": "a calculated one from the Open Quantum Materials Database"}, "values": {"sites": {"Ti1": {"Vzz_1e21_V_per_m2": -1.28, "asymmetry": 0.95, "Vzz_axis": "along c", "isotope": "49Ti", "quadrupole_coupling_size_MHz": 7.62, "highest_NQR_line_MHz": 1.47}, "Ti2": {"Vzz_1e21_V_per_m2": 4.12, "asymmetry": 0.32, "Vzz_axis": "along c", "isotope": "49Ti", "quadrupole_coupling_size_MHz": 24.6, "highest_NQR_line_MHz": 5.21}, "Fe": {"Vzz_1e21_V_per_m2": -0.97, "asymmetry": 0.69}}}, "ground_state": {"method": "r²SCAN", "program": "dft", "energy_above_hull_meV_per_atom": 34, "magnetic_order": "antiferromagnetic"}, "notes_on_the_results": {"notes": ["At Fe, a coarser mesh of k-points may change the gradient by up to a quarter, or by 0.04 × 10²¹ V/m² where it is small.", "Where the asymmetry is near 1, Vzz's sign and axis say little."]}, "run_times": {"this_property": ["r²SCAN single point with electric field gradients, 2 runs (12 atoms, spin-polarised): 30 s (528 k-points) and 56 s (1,088 k-points) on 16 vCPUs (AMD EPYC)."]}}